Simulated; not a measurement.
{"formula": "Ti2InN", "space_group": "P6_3/mmc", "property": "electron–phonon coupling and superconductivity", "method": {"name": "Harmonic phonons and their coupling to the electrons by linear response in r²SCAN, without spin–orbit coupling, and then the isotropic Eliashberg equations, with an assumed μ* of 0.13, the conventional value (arXiv:cond-mat/9604124), which we take at the phonons' root mean square energy", "program": "dft", "known_error": "In our tests on 39 superconductors it gave 0.3 to 5.5 times the measured transition temperature, and typically 1.3 times, on 20 its λ was typically 1.5 times the value inferred from experiment, and a few metals that hardly superconduct, or don't, got transitions of up to 12 K."}, "notes": ["The mesh of phonons stands for a supercell 12 Å wide. The electrons' smearing of 0.4 eV, with which the phonons were calculated, can hide a weak charge-density wave. For the sums over the Fermi surface, the phonons and their coupling were interpolated onto a much denser mesh.", "Spin fluctuations are left out, and if they are strong here they would lower the transition, or remove it.", "Our own script gets the gap at 0 K, which is Δ and not 2Δ, from the isotropic transition by Mitrović's fit, the coherence length from that gap, and the penetration depth from λ and the plasma energy, as means over directions for a crystal without defects."], "structure": {"cell": {"a": 3.068, "c": 14.036}, "sites": [["Ti", "4f", "1/3", "2/3", 0.5797], ["In", "2c", "1/3", "2/3", 0.25], ["N", "2a", 0, 0, 0]], "relaxed_in": "r²SCAN", "starting_structure": "a calculated one from the Materials Project"}, "values": {"electron_phonon_coupling_lambda": 0.44, "lambda_by_the_element_that_moves": {"Ti": 0.3, "In": 0.09, "N": 0.05}, "three_lowest_branches_share_of_lambda_percent": 9, "most_strongly_coupled_share_of_the_zone_that_gives_half_of_lambda_percent": 31, "superconducting_temperature_K": 1.0, "superconducting_temperature_at_other_mu_star_K": {"0.10": 2.0, "0.16": 0.41}, "superconducting_temperature_anisotropic_K": 1.8, "superconducting_temperature_by_mcmillans_formula_K": 1.2, "superconducting_temperature_by_allen_and_dynes_formula_K": 1.2, "superconducting_gap_meV": 0.15, "gap_spread_percent": 120, "london_penetration_depth_nm": 70, "coherence_length_nm": 330, "sommerfeld_coefficient_with_phonon_enhancement_mJ_per_K2_per_mol_of_formula_units": 7.3, "states_of_both_spins_at_fermi_level_per_eV_per_atom": 0.54, "plasma_energy_eV": 3.4, "root_mean_square_fermi_speed_1e6_m_per_s": 0.34, "coupling_weighted_logarithmic_mean_phonon_energy_meV": 28, "coupling_weighted_root_mean_square_phonon_energy_meV": 35, "lambda_times_mean_square_phonon_energy_meV2": 540, "phonon_energy_below_which_half_of_lambda_lies_meV": 29, "highest_phonon_energy_meV": 72}, "measured": ["Measured: superconducting temperature 7.3 K (Cr2AlC type, polycrystal, resistivity)."], "ground_state": {"method": "r²SCAN", "program": "dft", "energy_above_hull_meV_per_atom": 0, "magnetic_order": "none"}, "notes_on_the_results": {"notes": ["The anisotropic transition temperature is from equations that let the gap vary over the Fermi surface, and follow the density of states away from the Fermi level. At a quarter of that temperature, the middle 90% of the states at the Fermi level have gaps of 0.11 to 0.36 meV, a spread of 119% of their mean.", "With an eighth of the points on the mesh for the Fermi surface, λ comes out 2% higher, and the transition 0.1 K higher. The full mesh's density of states is within 3% of the converged one. The phonons' own mesh wasn't refined. At q = (0, 0, 0.5) and q = (0.5, 0, 0.5) in the reciprocal axes of the cell that is given, where a distortion would double the primitive cell, the phonons are merely interpolated, so an instability there could be missed."]}, "run_times": {"this_property": ["r²SCAN single point, 2 runs (8 atoms): 6 s (128 k-points) and 14 s (1,024 k-points) on 4 vCPUs (AMD EPYC).", "r²SCAN relaxation (8 atoms, 432 k-points, 5 steps): 16 s on 4 vCPUs (AMD EPYC).", "r²SCAN DFPT electron–phonon coupling with its ground state, Boltzmann resistivity and Eliashberg equations (8 atoms, 432 k-points, 16-point q-mesh, 8,192-point fine k- and q-mesh): 41 min on 60 vCPUs (Intel Xeon).", "Together these used 41 vCPU-hours."]}}